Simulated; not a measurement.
{"molecule": "Hf(SMe)4", "what": "How tetrakis(methanethiolato)hafnium ionises, takes up an electron and breaks into ions, in the gas", "formula": "C4H12HfS4", "ligands": {"SMe": "methanethiolato"}, "about": "Each species is calculated as one molecule in vacuum, in its lowest form found. Molecules are chosen to fill series, and some have never been made.", "series": ["The ions of M(SMe)4, in the gas", "The ions of HfX4, in the gas", "The ions of HfCl₄₋ₙ(SMe)ₙ, in the gas", "The ions of Hf(NMe2)₄₋ₙ(SMe)ₙ, in the gas", "The ions of Hf(OMe)₄₋ₙ(SMe)ₙ, in the gas", "Ions by the loss of SMe from M(SMe)4, in the gas", "Ions by the loss of X from HfX4, in the gas"], "method": {"program": "PySCF 2.15.1, with density fitting. Our own code converges most of its orbitals, by direct minimisation, moves the atoms, and does some of its sums in a faster order.", "structures": "Relaxed in ωB97X-D3(BJ) and def2-TZVP (def2-SVP on C and H past 12 atoms), with core potentials beyond Kr, and with diffuse s and p functions for an anion. Differences of its forces gave the harmonic vibrations. Hirshfeld's charges and spins rest on spherical, spin-restricted Hartree–Fock atoms in their ground configurations, with fractional fillings.", "search": "A neutral's shapes, conformers and spins were searched with the learned potential OrbMol-v2, and then with DFT. Each ion was relaxed in its likely spins, first in def2-SVP, from the neutral's structure, from forms that the potential proposed and, with up to 8 atoms, from stretched and bent ones. SMe⁺ also started with a hydrogen moved on to the radical's N, O or S. An ion is given in the lowest form that any start reached, even if its bonds changed. Other isomers weren't searched for, and may lie lower.", "energies": "Differences of single points on those structures, with all electrons and scalar relativity (X2C), in x2c-TZVPPall with diffuse s, p and d functions (on H, x2c-TZVPall with a diffuse s). Each electronic state is the lowest found in ωB97X-D3(BJ), and the other methods start from it. Open shells are unrestricted, and so is a singlet where that was found to lower it. The main method is ωB97M-V, whose VV10 term is added after convergence, and B2GP-PLYP is a double hybrid. Each species has the spin that is lowest in ωB97M-V, unless all three other functionals put another lower. PBE0, and r²SCAN more so, tend to spread a hole or an extra electron too widely, which makes such ions too stable. An anion counts only if it holds its electron, in ωB97M-V and at its own structure, since the energy of one that doesn't depends on the basis.", "shared_terms": "Every method's value includes the same spin–orbit shift, from two-component X2C with Boettger's screening, in a split-valence basis, with 30% exact and 70% non-collinear Slater exchange, whose spin part is scaled where a transition metal's spin would otherwise change. In tests that scaling itself lowered a state by up to 0.14 eV (2% of an ionisation energy), and which states had it isn't recorded. The shift can also miss much of a degenerate level's lowering, which matters most in small radicals of heavy metals. Adiabatic values and thresholds are for 0 K, with the same unscaled zero-point energies. Vertical ones have none. An affinity is positive where the anion lies below the neutral.", "neutrals_whose_search_was_refined_in_PBE0-D3(BJ)_in_dft": ["Hf(SMe)4", "Hf(SMe)3", "SMe"]}, "checks_against_measurements": ["On 24 measured vertical ionisation energies of transition metals' compounds (d⁰ and d¹⁰ halides and oxides, metallocenes and two carbonyls), ωB97M-V is off by a mean of 0.22 eV (2.3%), which passes the limit of 5% that was set beforehand, as do its trends. It had no case like this one, so this counts as unchecked.", "On 23 measured adiabatic ionisation energies of transition metals' compounds (small oxides, carbonyls, Cp compounds and three monofluorides), ωB97M-V is off by a mean of 0.22 eV (2.9%), which passes the limit of 5% that was set beforehand, as do its trends. It had no case like this one, so this counts as unchecked.", "On 36 measured adiabatic electron affinities of transition metals' compounds (mostly oxides and carbonyls, with only two halides), ωB97M-V is off by a mean of 0.20 eV (9.8%), which passes the limit of 12% that was set beforehand, as do its trends. It had no case like this one, so this counts as unchecked.", "On 14 measured vertical detachment energies (two thirds of them of metal halides' closed-shell anions), ωB97M-V is off by a mean of 0.13 eV (2.7%), but that is too few to judge. It gave no value for 1 more. Its mean signed error is -2.0%, and its largest is 0.22 eV. Its differences between related molecules are 17% off, and 5 of the 5 that are clearly not zero have the right sign. The other methods' mean errors are PBE0-D3(BJ) 11.1% on 14, r²SCAN-D4 15.0% on 14, B2GP-PLYP-D3(BJ) 5.4% on 14, CCSD(T) 1.2% on 14.", "On 16 measured thresholds of dissociative ionisation (of halomethanes, three hydrides and three carbonyls), ωB97M-V is off by a mean of 0.25 eV (2.1%), which passes the limit of 3% that was set beforehand, as do its trends. It had no case like this one, so this counts as unchecked.", "Vertical affinities and the other thresholds have no check of their own."], "check_of_the_search": "120 of these molecules, of up to 25 atoms, were drawn at random and calculated again from other starts, with twice the search. Of 63 main-group ones, 59 kept their ionisation energies and adiabatic affinity within 0.05 eV (about 0.5% of an ionisation energy), and in 1 a value changed by over 0.2 eV or only one search found the ion. Of 57 with a transition metal, 54 kept their ionisation energies and adiabatic affinity within 0.05 eV (about 0.5% of an ionisation energy), and in none a value changed by over 0.2 eV or only one search found the ion.", "check_in_a_second_code": "Psi4 1.11 repeated ωB97M-V's single points for 56 small molecules drawn at random, from its own first guess and with no search for the electronic state. Of 99 adiabatic ionisation energies and affinities, 88 agree within 0.02 eV (about 0.2% of an ionisation energy, or 1% of an affinity), and 9 differ by over 0.1 eV. In 8 of those Psi4's total energies are the higher, as they would be if it stopped in a higher state. The median difference is 0.3 meV. ", "doubts": ["Some of these results are doubtful; see the notes after them."], "ionisation": {"vertical_ionisation_energy": {"eV": {"ωB97M-V": 8.86, "PBE0-D3(BJ)": 8.4, "r²SCAN-D4": 8.12, "B2GP-PLYP-D3(BJ)": 8.67}, "agreement": "They agree on its sign, and span 0.74 eV (8% of ωB97M-V's).", "of_which_eV": {"spin–orbit": -0.01}}, "adiabatic_ionisation_energy": {"eV": {"ωB97M-V": 8.25, "PBE0-D3(BJ)": 8.0, "r²SCAN-D4": 7.94, "B2GP-PLYP-D3(BJ)": 8.16}, "agreement": "They agree on its sign, and span 0.31 eV (4% of ωB97M-V's).", "of_which_eV": {"zero-point": 0.0, "spin–orbit": 0.0}}, "the_ion's_relaxation_from_the_neutral's_structure_in_ωB97M-V_eV": -0.63, "the_orbital_that_is_emptied_in_ωB97M-V": {"percent_on": {"S 3p": 89, "H 1s": 5}, "rms_radius_Å": 2.4, "without_that_electron_it_is_a": "doublet"}}, "attachment": {"vertical_electron_affinity": {"eV": {"ωB97M-V": 0.43, "PBE0-D3(BJ)": 0.46, "r²SCAN-D4": 0.45, "B2GP-PLYP-D3(BJ)": 0.3}, "agreement": "They agree on its sign, and span 0.16 eV (37% of ωB97M-V's).", "of_which_eV": {"spin–orbit": 0.01}}, "adiabatic_electron_affinity": {"eV": {"ωB97M-V": 1.02, "PBE0-D3(BJ)": 1.04, "r²SCAN-D4": 1.05, "B2GP-PLYP-D3(BJ)": 0.91}, "agreement": "They agree on its sign, and span 0.14 eV (14% of ωB97M-V's).", "of_which_eV": {"zero-point": 0.06, "spin–orbit": -0.01}}, "anion's_vertical_detachment_energy": {"eV": {"ωB97M-V": 1.39, "PBE0-D3(BJ)": 1.39, "r²SCAN-D4": 1.4, "B2GP-PLYP-D3(BJ)": 1.26}, "agreement": "They agree on its sign, and span 0.14 eV (10% of ωB97M-V's).", "of_which_eV": {"spin–orbit": 0.01}}, "the_ion's_relaxation_from_the_neutral's_structure_in_ωB97M-V_eV": -0.55, "the_extra_electron's_orbital_in_the_relaxed_anion_in_ωB97M-V": {"percent_on": {"Hf 5d": 79, "C 2p": 7, "beyond the free atoms' filled and partly filled shells": 8}, "rms_radius_Å": 1.9, "without_that_electron_it_is_a": "singlet"}}, "breaking": {"a_threshold_is": "The least energy that an electron has to bring, for two parts at rest in their lowest forms. An ion can appear later than that, since no barrier or rate of breaking is calculated, and attachment happens only at the molecule's resonances, which aren't calculated either. A negative threshold means that the step gives out energy. To break a bond into neutrals or an ion pair, an electron usually has to excite the molecule first, which can take several eV more than the energy given. Only the breaks that are listed were calculated, and another, such as one within a ligand or the loss of H2 or HX, may need less.", "breaks": [{"parts": [{"species": "Hf(SMe)3", "name": "tris(methanethiolato)hafnium", "spins": {"Hf(SMe)3": "doublet", "Hf(SMe)3⁺": "singlet", "Hf(SMe)3⁻": "singlet"}, "in_ωB97M-V_eV": {"adiabatic ionisation energy, to Hf(SMe)3⁺ (rearranged)": 6.16, "adiabatic electron affinity": 0.76}, "notes": ["Hf(SMe)3⁺ has 1 new Hf–C contact at a bonding distance (2.62 Å) and 1 new Hf–H contact at a bonding distance (2.23 Å).", "In the search's def2-SVP, the lowest form with the neutral's bonds is a singlet 0.1 eV higher, which may not be a minimum."]}, {"species": "SMe", "name": "methanethiyl radical", "spins": {"SMe": "doublet", "SMe⁺": "singlet", "SMe⁻": "singlet"}, "in_ωB97M-V_eV": {"adiabatic ionisation energy, to SMe⁺ (rearranged)": 7.86, "adiabatic electron affinity": 1.8}, "notes": ["SMe⁺ has 1 stretched or broken C–H bond (2.25 Å) and 1 new S–H contact at a bonding distance (1.35 Å).", "In the search's def2-SVP, the lowest form with the neutral's bonds is a triplet 1.2 eV higher, which may not be a minimum."]}], "thresholds": [{"bond dissociation energy at 0 K": "Hf(SMe)4 → Hf(SMe)3 + SMe", "eV": {"ωB97M-V": 4.0, "PBE0-D3(BJ)": 3.95, "r²SCAN-D4": 3.89, "B2GP-PLYP-D3(BJ)": 4.14}, "agreement": "They agree on its sign, and span 0.25 eV (6% of ωB97M-V's).", "of_which_eV": {"zero-point": -0.1, "spin–orbit": 0.02}}, {"dissociative ionisation": "e⁻ + Hf(SMe)4 → Hf(SMe)3⁺ (rearranged) + SMe + 2 e⁻", "eV": {"ωB97M-V": 10.16, "PBE0-D3(BJ)": 10.13, "r²SCAN-D4": 10.06, "B2GP-PLYP-D3(BJ)": 10.24}, "agreement": "They agree on its sign, and span 0.18 eV (2% of ωB97M-V's).", "of_which_eV": {"zero-point": -0.11, "spin–orbit": 0.0}, "dissociation_energy_of_Hf(SMe)4⁺_into_these_in_ωB97M-V_eV": 1.9}, {"dissociative ionisation": "e⁻ + Hf(SMe)4 → Hf(SMe)3 + SMe⁺ (rearranged) + 2 e⁻", "eV": {"ωB97M-V": 11.86, "PBE0-D3(BJ)": 11.95, "r²SCAN-D4": 11.87, "B2GP-PLYP-D3(BJ)": 12.04}, "agreement": "They agree on its sign, and span 0.18 eV (2% of ωB97M-V's).", "of_which_eV": {"zero-point": -0.11, "spin–orbit": 0.03}, "dissociation_energy_of_Hf(SMe)4⁺_into_these_in_ωB97M-V_eV": 3.6}, {"dissociative attachment": "e⁻ + Hf(SMe)4 → Hf(SMe)3⁻ + SMe", "eV": {"ωB97M-V": 3.24, "PBE0-D3(BJ)": 3.28, "r²SCAN-D4": 3.24, "B2GP-PLYP-D3(BJ)": 3.39}, "agreement": "They agree on its sign, and span 0.15 eV (5% of ωB97M-V's).", "of_which_eV": {"zero-point": -0.13, "spin–orbit": 0.01}, "dissociation_energy_of_Hf(SMe)4⁻_into_these_in_ωB97M-V_eV": 4.26}, {"dissociative attachment": "e⁻ + Hf(SMe)4 → Hf(SMe)3 + SMe⁻", "eV": {"ωB97M-V": 2.2, "PBE0-D3(BJ)": 2.25, "r²SCAN-D4": 2.19, "B2GP-PLYP-D3(BJ)": 2.41}, "agreement": "They agree on its sign, and span 0.22 eV (10% of ωB97M-V's).", "of_which_eV": {"zero-point": -0.09, "spin–orbit": 0.03}, "dissociation_energy_of_Hf(SMe)4⁻_into_these_in_ωB97M-V_eV": 3.23}, {"ion pair": "e⁻ + Hf(SMe)4 → Hf(SMe)3⁺ (rearranged) + SMe⁻ + e⁻", "eV": {"ωB97M-V": 8.36, "PBE0-D3(BJ)": 8.44, "r²SCAN-D4": 8.36, "B2GP-PLYP-D3(BJ)": 8.52}, "agreement": "They agree on its sign, and span 0.16 eV (2% of ωB97M-V's).", "of_which_eV": {"zero-point": -0.1, "spin–orbit": 0.01}}]}], "notes": ["In ωB97M-V the lowest dissociative ionisation here is e⁻ + Hf(SMe)4 → Hf(SMe)3⁺ (rearranged) + SMe + 2 e⁻, at 10.16 eV. It's the lowest in the other methods too.", "In ωB97M-V the lowest dissociative attachment here is e⁻ + Hf(SMe)4 → Hf(SMe)3 + SMe⁻, at 2.20 eV. It's the lowest in the other methods too."]}, "structures": [{"species": "Hf(SMe)4", "spin": "singlet", "in_ωB97X-D3(BJ)": {"parts": [{"part": "Hf", "count": 1, "Hirshfeld_charge_e": 0.46}, {"part": "SMe", "count": 4, "distances_Å": {"Hf–S": 2.405}, "Hirshfeld_charge_e": -0.11}], "angles_degrees": {"S–Hf–S": [109, 111]}, "zero_point_energy_eV": 4.273, "atoms_Å": "Hf 0.000 0.000 0.000; C 2.599 0.609 -1.336; S 0.967 0.493 -2.147; H 3.303 -0.054 -1.856; H 2.588 0.300 -0.275; H 2.960 1.645 -1.376; C -0.110 -1.894 2.312; S 0.964 -2.037 0.842; H -0.849 -2.706 2.311; H 0.512 -1.953 3.214; H -0.664 -0.939 2.363; C -2.086 -1.635 -1.380; S -2.381 -0.231 -0.251; H -2.437 -2.565 -0.915; H -2.626 -1.457 -2.319; H -1.021 -1.775 -1.641; C -0.394 2.933 0.428; S 0.452 1.775 1.559; H -0.891 2.434 -0.423; H -1.173 3.469 0.986; H 0.332 3.646 0.017"}}, {"species": "Hf(SMe)4⁺", "spin": "doublet", "⟨S²⟩_in_ωB97M-V": 0.76, "starts_relaxed": {"by the learned potential": 34, "by DFT": 3}, "in_ωB97X-D3(BJ)": {"parts": [{"part": "Hf", "count": 1, "Hirshfeld_charge_e": 0.55, "Hirshfeld_spin": 0.0}, {"part": "SMe", "count": 1, "distances_Å": {"Hf–S": 2.352}, "Hirshfeld_charge_e": 0.07, "Hirshfeld_spin": 0.0}, {"part": "SMe", "count": 1, "distances_Å": {"Hf–S": 2.464}, "Hirshfeld_charge_e": 0.18, "Hirshfeld_spin": 0.53}, {"part": "SMe", "count": 1, "distances_Å": {"Hf–S": 2.483}, "Hirshfeld_charge_e": 0.15, "Hirshfeld_spin": 0.48}, {"part": "SMe", "count": 1, "distances_Å": {"Hf–S": 2.371}, "Hirshfeld_charge_e": 0.05, "Hirshfeld_spin": 0.0}], "angles_degrees": {"S–Hf–S": [71, 108, 110, 111, 118, 127]}, "zero_point_energy_eV": 4.278, "atoms_Å": "Hf 0.000 0.000 0.000; C 2.456 0.287 -1.131; S 0.940 0.239 -2.143; H 3.150 -0.482 -1.493; H 2.313 0.051 -0.044; H 2.917 1.281 -1.170; C 0.101 -2.191 2.515; S 0.377 -2.323 0.730; H -0.729 -1.510 2.744; H -0.140 -3.193 2.894; H 1.021 -1.821 2.987; C -2.060 -2.123 -1.666; S -2.160 -1.222 -0.097; H -2.329 -3.169 -1.471; H -2.799 -1.677 -2.346; H -1.062 -2.068 -2.118; C -1.085 1.531 2.012; S 0.702 1.506 1.692; H -1.705 0.951 1.277; H -1.321 1.111 2.998; H -1.461 2.559 1.939"}}, {"species": "Hf(SMe)4⁻", "spin": "doublet", "⟨S²⟩_in_ωB97M-V": 0.75, "starts_relaxed": {"by the learned potential": 34, "by DFT": 3}, "in_ωB97X-D3(BJ)": {"parts": [{"part": "Hf", "count": 1, "Hirshfeld_charge_e": 0.33, "Hirshfeld_spin": 0.7}, {"part": "SMe", "count": 3, "distances_Å": {"Hf–S": 2.462}, "Hirshfeld_charge_e": -0.34, "Hirshfeld_spin": 0.08}, {"part": "SMe", "count": 1, "distances_Å": {"Hf–S": 2.457}, "Hirshfeld_charge_e": -0.31, "Hirshfeld_spin": 0.07}], "angles_degrees": {"S–Hf–S": [103, 108, 117, 119]}, "zero_point_energy_eV": 4.21, "atoms_Å": "Hf 0.000 0.000 0.000; C 2.856 0.886 -1.485; S 1.226 0.344 -2.107; H 3.299 0.124 -0.825; H 2.763 1.827 -0.921; H 3.535 1.045 -2.337; C 0.403 -3.006 -0.289; S 0.955 -1.972 1.111; H 1.266 -3.490 -0.768; H -0.308 -3.770 0.058; H -0.112 -2.418 -1.072; C -2.931 -0.214 1.580; S -2.433 -0.343 -0.174; H -4.022 -0.344 1.657; H -2.445 -0.994 2.185; H -2.660 0.770 1.990; C -0.625 3.294 -0.100; S 0.188 2.187 1.104; H -0.082 3.288 -1.057; H -1.661 2.973 -0.282; H -0.636 4.321 0.298"}}], "notes_on_the_results": {"doubts": ["The methods disagree on the spin of Hf(SMe)3⁻: the triplet is lower in PBE0-D3(BJ) and r²SCAN-D4, by up to 0.06 eV. The relaxed Hf(SMe)3⁻ is taken as the singlet in every method."]}, "run_times": ["ωB97X-D3(BJ) relaxations of a neutral species, with its vibrations, and its single points in four functionals and with spin–orbit coupling, and its ions at that structure, its Hartree–Fock orbitals and its dipole in small fields, in PySCF (21 atoms): 1,434 s on 16 vCPUs (AMD EPYC).", "search over the ions' shapes, conformers and spins, with the learned potential OrbMol-v2, 3 runs (5 to 21 atoms): 27 to 162 s each on 4 vCPUs (AMD EPYC).", "ωB97X-D3(BJ) relaxations of a cation, with its vibrations, and its single points in four functionals and with spin–orbit coupling, in PySCF (21 atoms): 2,088 s on 16 vCPUs (AMD EPYC).", "ωB97X-D3(BJ) relaxations of an anion, with its vibrations, and its single points in four functionals and with spin–orbit coupling, in PySCF (21 atoms): 2,299 s on 16 vCPUs (AMD EPYC).", "ωB97X-D3(BJ) relaxations of a neutral species, with its vibrations, and its single points in four functionals and with spin–orbit coupling, and its ions at that structure, its Hartree–Fock orbitals and its dipole in small fields, in PySCF (16 atoms): 2,408 s on 8 vCPUs (Intel Xeon).", "ωB97X-D3(BJ) relaxations of a cation, with its vibrations, and its single points in four functionals and with spin–orbit coupling, in PySCF (16 atoms): 1,062 s on 8 vCPUs (AMD EPYC).", "ωB97X-D3(BJ) relaxations of an anion, with its vibrations, and its single points in four functionals and with spin–orbit coupling, in PySCF (16 atoms): 3,550 s on 8 vCPUs (AMD EPYC).", "ωB97X-D3(BJ) relaxations of a neutral species, with its vibrations, and its single points in four functionals and with spin–orbit coupling, and its ions at that structure, its Hartree–Fock orbitals and its dipole in small fields, in PySCF (5 atoms): 114 s on 4 vCPUs (AMD EPYC).", "ωB97X-D3(BJ) relaxations of a cation, with its vibrations, and its single points in four functionals and with spin–orbit coupling, in PySCF (5 atoms): 112 s on 4 vCPUs (AMD EPYC).", "ωB97X-D3(BJ) relaxations of an anion, with its vibrations, and its single points in four functionals and with spin–orbit coupling, in PySCF (5 atoms): 72 s on 4 vCPUs (AMD EPYC)."]}